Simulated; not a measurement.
{"formula": "GeO2", "space_group": "P4_2/mnm", "property": "the elastic constants, and the bulk, shear and Young's moduli", "method": {"name": "small strains, starting from the crystal as relaxed in RPBE", "program": "our DFT code", "run_in": "RPBE", "as_run": ["Our DFT code strained the relaxed crystal, in RPBE."], "by_quantity": ["bulk modulus: RPBE, Hill's mean"], "in_general": "The cell is strained slightly along each independent direction, its atoms are relaxed, and the elastic constants are read from the stresses, in the ground state's own method and magnetic order. The moduli are Hill's means for a dense polycrystal at 0 K. They say how a perfect crystal gives at first, and nothing of when it yields or breaks. Our DFT code, VASP or ABINIT gives the forces and stresses, and our own scripts fit the constants to them. Outside our DFT code they also relax the atoms, and they correct VASP's stress for its cutoff."}, "notes": ["Our DFT code strained the relaxed crystal, in RPBE."], "values": {"bulk_modulus_in_GPa": 182, "shear_modulus_in_GPa": 116, "Young's_modulus_in_GPa": 287}, "structure": {"cell": {"a": 4.537, "c": 2.915}, "sites": [["Ge", "2a", 0, 0, 0], ["O", "4f", 0.308, 0.308, 0]], "relaxed_in": "RPBE", "starting_structure": "a measured one from the Crystallography Open Database"}, "notes_on_the_results": {"notes": ["Elastic constants in GPa (atoms relaxed under strains of about 1%, x along a and y in the plane of a and b): C₁₁ = 232, C₁₂ = 115, C₁₃ = 141, C₃₃ = 481, C₄₄ = 122, C₆₆ = 207.", "A polycrystal, by Hill's mean: bulk modulus 182 GPa, shear modulus 116 GPa, Young's modulus 287 GPa, Poisson's ratio 0.24."]}, "run_times": {"this_calculation": ["Our DFT code, RPBE relaxation in a fixed cell for the elastic constants, 4 runs (6 atoms, 300 k-points): from 3 s (3 steps) to 12 s (4 steps) on 4 vCPUs, summing to 30 s."]}}